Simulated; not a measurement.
{"step": "H2O* → OH* + H*", "covered_by": "acac*, 4 in the cell, or 2.5 a nm²", "abbreviations": {"acac": "acetylacetonate, C5H7O2"}, "face": "Ru(0001)", "about": "Part of a network of reactions for the thermal atomic layer deposition of Ru on itself. The slab was cut from the crystal at rev-vdW-DF2's lattice (a = 2.711, c = 4.276 Å), and is 6.4 Å thick, with its lowest 50% of atoms held. In rev-vdW-DF2's tests of this slab with Cl, CO and an adatom, a finer k-mesh than the energies' moved an energy of adsorption by up to 0.01 eV (0.5%), a wider cell (where the site was the same) by 0.01 eV (0.6%), and more held layers by 0.07 eV (3.3%), where the percentages are of those energies' mean size.", "method": "Plane-wave PAW DFT in our DFT code. rev-vdW-DF2 made the structures and vibrations, from starts that learned potentials proposed, and r²SCAN+rVV10, optB88-vdW and RPBE are single points on those structures. optB88-vdW is close kin to rev-vdW-DF2, so their agreement shows little. RPBE has no dispersion, so it binds large fragments too weakly, to the slab and to each other. A star marks what is adsorbed. Energies are electronic, with no zero-point energy unless they say so. PET-MAD ran with D3 dispersion. The slab is Ru100, with its lowest 50 atoms held, in a cell of 1.59 nm² by 25 Å, with a dipole correction. Its k-mesh is 2×2 shifted for structures and 3×3 shifted for energies, which are extrapolated from a Gaussian smearing of 0.2 eV. Each energy had a search for lower electronic states. rev-vdW-DF2's also tested for a magnet, and the other methods have spin only where it found one. In a bond or a structure the slab's atoms are marked (s) and the layer's (l), and z is from the slab's highest atom under the layer alone. Atoms count as bonded within 1.22 times the sum of their covalent radii plus 0.1 Å, and hollows of different stacking aren't told apart. Wavenumbers are with the slab held still, so by the reduced mass the stretch of a bond to one of its atoms is too low, by up to about half where that atom is much the lighter. The layer is held still too, so the stretch of a heavy atom's bond to one of its light atoms can be several times too low. The layer's copies are spectators, and whatever the equation names is added to them. Every structure has that same count, which stay whole on the slab but are arranged anew, and its energy is taken against the layer alone, as its own search arranged it, which needn't be the lowest way. What is added can squeeze the spectators into the rest of a small cell, which can cost more than on a wide face at this coverage. Only a metal atom that is added, bare or in a complex, may bond to spectators, and not if one of its ligands is their like. Any other bond to one counts as another species, and so as another step. Whether such a layer would form, or last at a process's temperature, isn't tested here. Each reactant and product is at its lowest found, in a cell of its own with the whole layer.", "the_layer_alone_in_rev-vdW-DF2": {"copies_by_their_bonds": {"C to 1 Ru (×2); O to 1 Ru (×2)": 2, "C to 1 Ru (×3); O to 1 Ru; O to 2 Ru": 1, "C to 1 Ru; H to 1 Ru (×2); O to 1 Ru (×2)": 1}}, "search": "The learned potential PET-MAD began 18 scans and 40 guesses with the bonds half made, tried tops in 64 further arrangements of the spectators, and refined the lowest. DFT tried 3 of its lowest paths, and a lower one may exist. Moves between sites, of the spectators too, are taken to be faster than the step.", "known_errors": ["Against 15 barriers of small molecules on Ru, Rh, Ir and NiAl, derived from measurements (three are those of functionals that match molecular beams, one of them RPBE), the mean absolute error was 0.41 eV (46% of the mean size) in rev-vdW-DF2, 0.50 (55%) in r²SCAN+rVV10, 0.35 (39%) in optB88-vdW and 0.16 (18%) in RPBE. On average rev-vdW-DF2 put the 7 from the gas 0.56 eV (77%) too low, the 5 splittings on the surface 0.29 eV (31%) too low and the 3 recombinations 0.28 eV (22%) too high. In rev-vdW-DF2, 29 differences between them of over 0.2 eV (0.87 on average) were 58% off, and 86% had the right sign. So rev-vdW-DF2 missed our pass mark (0.2 eV and 25%, with differences under 50% off and 85% right in sign). RPBE met it. Trends between faces are barely tested. No measured case had a halogen, a precursor or a large ligand, or was on Mo or a silicide.", "That check is of clean faces. Among spectators only two values were checked, water's binding among O on Ru and CO's barrier to burning among O on Rh (with 0.44 of a layer, against the measured 0.5), and the mean absolute error was 0.18 eV (20% of the mean size) in rev-vdW-DF2, 0.33 (37%) in r²SCAN+rVV10, 0.18 (21%) in optB88-vdW and 0.27 (30%) in RPBE. These are too few for a pass.", "A lower arrangement may exist. A fragment that is no step's reactant has seldom had such a start.", "Of 161 random states and tops on covered faces, a search twice as long from another seed found one lower by over 0.1 eV for 29 (18%), by 1.12 eV at most, and only a higher one for 25. It found one for 1 of the 2 that had none.", "In 14 random cases with no spin in the narrower cells, VASP's r²SCAN+rVV10 gave the saddles' heights over their two ends within 0.008 eV of this program's on average (1.0% of their mean size), and 0.04 eV at worst."], "outcome": "The top is a saddle that was converged on DFT's forces, with a negative curvature along its mode. DFT relaxations from its two sides gave the structures before and after it. Those could stop at 0.05 eV/Å, so either may be a shelf and no true minimum.", "top_above_the_reactants_eV": {"covered": {"rev-vdW-DF2": 1.26, "r²SCAN+rVV10": 1.56, "optB88-vdW": 1.29, "RPBE": 1.03, "range": "0.53 eV, 41% of their mean size (0.30 eV without RPBE)"}, "clean": {"rev-vdW-DF2": 0.81, "r²SCAN+rVV10": 0.87, "optB88-vdW": 0.84, "RPBE": 0.89}}, "top_above_the_free_molecule_eV": {"covered": {"rev-vdW-DF2": -0.04, "r²SCAN+rVV10": 0.01, "optB88-vdW": 0.05, "RPBE": 0.65, "range": "0.69 eV, 368% of their mean size (0.09 eV without RPBE)", "signs": "differ"}, "clean": {"rev-vdW-DF2": 0.2, "r²SCAN+rVV10": 0.12, "optB88-vdW": 0.23, "RPBE": 0.72}}, "top_above_the_products_eV": {"covered": {"rev-vdW-DF2": 1.25, "r²SCAN+rVV10": 1.54, "optB88-vdW": 1.37, "RPBE": 1.38, "range": "0.29 eV, 21% of their mean size (0.29 eV without RPBE)"}, "clean": {"rev-vdW-DF2": 1.34, "r²SCAN+rVV10": 1.49, "optB88-vdW": 1.33, "RPBE": 1.17}}, "reaction_energy_eV": {"covered": {"rev-vdW-DF2": 0.02, "r²SCAN+rVV10": 0.02, "optB88-vdW": -0.08, "RPBE": -0.35, "range": "0.37 eV, 315% of their mean size (0.10 eV without RPBE)", "signs": "too near zero to tell"}, "clean": {"rev-vdW-DF2": -0.53, "r²SCAN+rVV10": -0.62, "optB88-vdW": -0.49, "RPBE": -0.28}}, "rise_of_the_top_from_the_clean_face_eV": {"rev-vdW-DF2": -0.24, "r²SCAN+rVV10": -0.11, "optB88-vdW": -0.18, "RPBE": -0.06, "range": "0.18 eV, 122% of their mean size (0.13 eV without RPBE)", "signs": "agree"}, "rates": {"about": "By transition-state theory, at kT/h over the highest in free energy of the top and the two sides, with no tunnelling, diffusion or count of equivalent paths. Where two fragments meet, a constant is per site, and is to be multiplied by both coverages. The adsorbate's atoms vibrate harmonically on a rigid slab, with imaginary modes and those under 50 cm⁻¹ raised to that, which understates the entropy of what is loosely bound. They leave out the layer's own vibrations and the entropy of its arrangements.", "°C": [200, 300, 400], "forward": {"rev-vdW-DF2_zero_point_change_to_the_top_eV": -0.23, "rev-vdW-DF2_prefactor_over_the_top_at_300_°C_per_s": "1.3e+13", "log10_rate_constant_per_s": {"rev-vdW-DF2": [2.0, 4.0, 5.4], "r²SCAN+rVV10": [-1.2, 1.4, 3.2], "optB88-vdW": [1.7, 3.8, 5.2], "RPBE": [4.5, 6.1, 7.2], "range": [5.7, 4.7, 4.0], "range_without_RPBE": [3.2, 2.6, 2.2]}}, "backward": {"rev-vdW-DF2_zero_point_change_to_the_top_eV": -0.07, "rev-vdW-DF2_prefactor_over_the_top_at_300_°C_per_s": "1.7e+13", "log10_rate_constant_per_s": {"rev-vdW-DF2": [0.6, 2.9, 4.5], "r²SCAN+rVV10": [-2.5, 0.3, 2.3], "optB88-vdW": [-0.7, 1.8, 3.6], "RPBE": [-0.8, 1.7, 3.5], "range": [3.1, 2.6, 2.2], "range_without_RPBE": [3.1, 2.6, 2.2]}}, "from_the_gas": {"about": "Of an ideal gas that is trapped at every collision, and then either leaves or takes this step, on 15 sites a nm². It assumes a free way to where the path begins, which may be a ready hole in the layer, so the real chance may be orders of magnitude lower.", "collisions_per_site_and_s_at_10_Pa": [19000.0, 17000.0, 16000.0], "log10_chance_per_collision_if_the_way_in_is_free": {"rev-vdW-DF2": [-1.5, -1.7, -1.9], "r²SCAN+rVV10": [-2.1, -2.2, -2.3], "optB88-vdW": [-2.5, -2.5, -2.5], "RPBE": [-8.9, -7.9, -7.1], "range": [7.4, 6.2, 5.2], "range_without_RPBE": [1.0, 0.8, 0.6]}}}, "in_rev-vdW-DF2": {"apart": {"H2O*": "O to 1 Ru", "H*": "H to 3 Ru", "OH*": "O to 2 Ru"}, "along_the_path": {"before": {"eV_against_the_top_on_the_structures_mesh": -1.04, "parting_O1–H3_Å": 0.99, "bonded": "O to 1 Ru"}, "top": {"eV_against_the_top_on_the_structures_mesh": 0.0, "parting_O1–H3_Å": 1.46, "bonded": "O to 1 Ru; H to 2 Ru"}, "after": {"eV_against_the_top_on_the_structures_mesh": -0.39, "parting_O1–H3_Å": 2.22, "bonded": "O to 1 Ru; H to 3 Ru"}}, "at_the_top": {"bonds_to_the_slab_Å": {"O1–Ru(s)": [2.11], "H3–Ru(s)": [1.93, 1.95]}, "own_bonds_Å": {"O1–H2": 0.98}, "bader_charge_e": -0.34, "bader_charges_e": {"O1": -1.01, "H2": 0.58, "H3": 0.1}, "work_function_eV": {"the_layer_alone": 3.63, "with_it": 3.88}, "wavenumbers_cm-1": "1110i 169 232 382 413 697 937 1027 3493", "to_the_nearest_spectators_Å": ["H2–O(l) 2.02", "O1–H(l) 2.12", "H3–O(l) 2.38"], "structure_Å": "O1 0.00 0.00 1.97; H2 -0.59 0.74 2.22; H3 1.01 0.63 1.12; Ru(s) -0.21 -0.20 -0.12; Ru(s) 1.20 2.20 -0.01; O(l) -1.76 2.36 1.92; H(l) 1.09 -1.48 3.02; O(l) 1.59 2.79 1.94"}}, "notes": ["Some of the clean face's values are from a cell of another width."], "doubts": ["The barrier to getting through the layer from the gas has no estimate here, and may be what limits this step."], "run_times": ["a search for a fragment's layers with the learned potential PET-MAD (226 atoms): 8,138 s on 16 vCPUs (AMD EPYC).", "anneals by molecular dynamics, and relaxations with a learned potential, and not DFT (156 atoms): 108 s on one shared H100.", "relaxations with a learned potential, and not DFT (156 atoms): 3 s on one shared H100.", "rev-vdW-DF2 relaxation of a slab in our DFT code, 4 runs (156 atoms): 301 to 1,219 s each on 16 vCPUs (AMD EPYC).", "a run of our DFT code that needed more memory (156 atoms): 382 s on 16 vCPUs (AMD EPYC).", "rev-vdW-DF2 single point on a slab in our DFT code, with a search for lower electronic states (156 atoms): 546 s on 32 vCPUs (AMD EPYC).", "a search for a fragment's poses with the learned potential PET-MAD (103 atoms): 114 s on 16 vCPUs (AMD EPYC).", "a search for a step's saddles with the learned potential PET-MAD, 2 runs (103 to 159 atoms): 1,314 to 2,738 s each on 16 vCPUs (AMD EPYC, Intel Xeon).", "a search for a fragment's poses among spectators with the learned potential PET-MAD (159 atoms): 833 s on 16 vCPUs (AMD EPYC).", "rev-vdW-DF2 search for a saddle and its ends in our DFT code, with the learned potential PET-MAD choosing the steps (159 atoms): 2,136 s on 16 vCPUs (AMD EPYC).", "rev-vdW-DF2 single point on a slab in our DFT code, with a search for lower electronic states, 3 runs (156 to 159 atoms): 96 to 3,281 s each on 16 vCPUs (AMD EPYC, Intel Xeon).", "r²SCAN+rVV10 single point on a slab in our DFT code, with a search for lower electronic states, 2 runs (156 to 159 atoms): 528 to 575 s each on 16 vCPUs (AMD EPYC).", "optB88-vdW single point on a slab in our DFT code, with a search for lower electronic states, 2 runs (156 to 159 atoms): 141 to 174 s each on 16 vCPUs (AMD EPYC).", "RPBE single point on a slab in our DFT code, with a search for lower electronic states, 2 runs (156 to 159 atoms): 143 to 153 s each on 16 vCPUs (AMD EPYC).", "rev-vdW-DF2 force constants of an adsorbate by finite differences in our DFT code (159 atoms): 703 s on 16 vCPUs (Intel Xeon)."]}